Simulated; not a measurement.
{"formula": "C8H4N4O2Pb", "space_group": "C222_1", "property": "relaxed structure and formation energy", "method": {"name": "r²SCAN+rVV10", "program": "our DFT code", "known_error": "On molecular and organic crystals with hydrogen in our tests, none with a Hubbard U, it put 14 formation energies 0.1 eV per atom below their measured enthalpies, and made volumes 5% too small, on average. Its competing phases and elements may have used any of our builds. Put on one zero, their energies agreed within 0.13 meV per atom in nine of ten, but about one magnetic run in fifty ended in another state."}, "notes": ["The values with spin–orbit coupling rest on a further run, with no atom moved. All the others leave it out. In our tests on six compounds, our DFT code and VASP differed by 0.01 eV per atom on average in the coupling's effect on the formation energy.", "The hull is built from a list of measured and predicted phases of these elements, in the same method. Most of those were relaxed by a learned potential and then loosely by DFT, which in a few left the potential's cell as it was.", "Without spin–orbit coupling, which lowers free atoms of Tl, Pb, Bi and Po, the cohesive energy is too high.", "The formation energy leaves out zero-point energy, which matters with so much hydrogen.", "An organic compound can lie far above the hull and still keep, since its bonds change only over high barriers.", "The groups are judged by their atoms' distances, and leave out bonds to metals.", "A label such as C1 counts that element's sites, in the structure's order.", "The formation energy is relative to fcc Pb, graphite, O₂ molecules, N₂ molecules and H₂ molecules.", "Our list of phases has no other structure of this formula, so none was compared.", "The gap in r²SCAN+rVV10 is typically 20 to 30% too narrow, by our tests."], "caution": "Some of these results are doubtful; see the notes after them.", "values": {"formation_energy_eV_per_atom": -0.151, "energy_above_hull_meV_per_atom": 242, "cohesive_energy_eV_per_atom": 5.36, "band_gap_eV": 3.69, "gap_is_direct": false, "least_direct_gap_eV": 3.74, "density_g_per_cm3": 3.0, "volume_Å3_per_atom": 11.53, "magnetic_order": "none", "formation_energy_with_spin_orbit_eV_per_atom": -0.135, "band_gap_with_spin_orbit_eV": 3.67, "least_direct_gap_with_spin_orbit_eV": 3.72, "covalent_groups_of_non_metals_per_formula_unit": {"C8H4N4O2": 1}, "dimensions_of_bonding": 3, "is_polar": false, "nearest_neighbours_Å": {"C–H": 1.08, "C–O": 1.26, "N–N": 1.3, "C–N": 1.33, "C–C": 1.39, "Pb–O": 2.46}, "neighbours": {"Pb": "4 O (2 at 2.46 and 2 at 2.58 Å) and 2 N at 2.55 Å", "C1": "2 N at 1.33 Å and 1 C at 1.46 Å", "C2 and C3": "3 C at 1.40 to 1.48 Å", "C4": "2 O at 1.26 Å (119° apart) and 1 C at 1.48 Å", "C5 and C6": "1 H at 1.08 to 1.09 Å and 2 C at 1.39 to 1.40 Å (C–C–C 120°)", "O": "1 C at 1.26 Å and 2 Pb at 2.46 and 2.58 Å", "N1": "2 N at 1.30 and 1.34 Å (109° apart)", "N2": "1 C at 1.33 Å, 1 N at 1.34 Å (C–N–N 106°) and 1 Pb at 2.55 Å", "H1 and H2": "1 C at 1.08 to 1.09 Å"}, "shortest_distances_of_other_pairs_Å": {"Pb–C": 2.84}, "lowest_mixture_of_other_formulas": [{"formula": "C3H6N6", "space_group": "P2_1/c", "share_of_atoms": 0.526, "formation_energy_eV_per_atom": -0.23}, {"formula": "C", "share_of_atoms": 0.289}, {"formula": "Pb2O(CO3)", "space_group": "P2_12_12_1", "share_of_atoms": 0.184, "formation_energy_eV_per_atom": -1.475, "structure_is_from": "the Materials Project"}], "energy_above_that_mixture_meV_per_atom": 242}, "measured": ["Measured at an unlisted temperature: a = 7.135 Å, b = 17.362 Å and c = 7.475 Å (Sun et al., CrystEngComm, 2013; COD 7210655). The relaxed volume is 5.4% smaller. In the measured cell, the relaxed fractional coordinates put every atom but H within 0.07 Å of its measured place, and every H within 0.21 Å. A measured place of H is often rough, above all where it was found with X-rays, which hardly see H and put it too near the atom that it is bonded to.", "Measured: volume 12.18 Å³/atom (296 K, diffraction)."], "structure": {"cell": {"a": 7.006, "b": 17.06, "c": 7.329}, "sites": [["Pb", "4b", 0, 0.0617, 0.25], ["C", "4b", 0, 0.56, 0.25], ["C", "4b", 0, 0.6455, 0.25], ["C", "4b", 0, 0.8087, 0.25], ["C", "4b", 0, 0.8954, 0.25], ["C", "8c", 0.1072, 0.3134, 0.6201], ["C", "8c", 0.1064, 0.2322, 0.62], ["O", "8c", 0.0164, 0.0672, 0.6018], ["N", "8c", 0.092, 0.4407, 0.2617], ["N", "8c", 0.1544, 0.485, 0.7287], ["H", "8c", 0.1837, 0.3456, 0.5154], ["H", "8c", 0.1905, 0.1999, 0.5209]], "relaxed_in": "r²SCAN+rVV10", "before_relaxation": {"source": "a measured one from the Crystallography Open Database", "space_group": "C222_1", "cell": {"a": 7.135, "b": 17.362, "c": 7.475}, "sites": [["Pb", "4b", 0, 0.0592, 0.25], ["C", "4b", 0, 0.5603, 0.25], ["C", "4b", 0, 0.6466, 0.25], ["C", "4b", 0, 0.8097, 0.25], ["C", "4b", 0, 0.8945, 0.25], ["C", "8c", 0.1015, 0.3125, 0.6201], ["C", "8c", 0.105, 0.2314, 0.6198], ["O", "8c", 0.0117, 0.0672, 0.6035], ["N", "8c", 0.0923, 0.4432, 0.2669], ["N", "8c", 0.1548, 0.4826, 0.7361], ["H", "8c", 0.1675, 0.3395, 0.5329], ["H", "8c", 0.1754, 0.205, 0.535]]}}, "notes_on_the_results": {"notes": ["DFT reaches this structure both by itself and after a learned potential has taken the relaxation's first steps. Its relaxation looked for no distortion of lower symmetry, except any that an order of spins or orbitals brings. A separate calculation of its harmonic phonons, in the same method, gave an imaginary mode. That may mean that the crystal would distort at 0 K. These values are for the structure as given.", "Its volume ends 5% smaller than in the measured structure from which it began.", "Through its 4 O and 2 N, Pb shares edges with 2 Pb. That count leaves out C.", "No moments survive from a start with parallel spins.", "The band gap is indirect, from a point near k = (0.39, 0.92, 0.43) to a point near k = (0.38, 1, 0). The least direct gap lies at a point near k = (0.39, 0.92, 0.37). Here k is in the reciprocal axes of the conventional cell."]}, "run_times": {"relaxation_and_ground_state": ["The learned potential PET-MAD, first guess at the structure, which DFT may not use (38 atoms): 19 s on 4 vCPUs (Intel Xeon).", "Our DFT code, r²SCAN+rVV10 single point, 2 runs (38 atoms, 24 k-points, spin-polarised): 15 to 21 s each on 16 vCPUs (AMD EPYC).", "Our DFT code, r²SCAN+rVV10 single point (38 atoms, 3×3×3 k-mesh): 21 s on 4 vCPUs (AMD EPYC).", "Our DFT code, r²SCAN+rVV10 relaxation, 3 runs (38 atoms): from 17 s (96 k-points, 2 steps) to 21 s (3×3×3 k-mesh, 9 steps) on 16 vCPUs (AMD EPYC), summing to 58 s.", "Our DFT code, r²SCAN+rVV10 single point with band energies, 2 runs (38 atoms, 24 k-points): 18 s (bands at 49 k-points) and 20 s (bands at 40 k-points) on 16 vCPUs (AMD EPYC).", "Our DFT code, r²SCAN+rVV10+SOC single point with band energies (38 atoms, 3×3×3 k-mesh, bands at 14 k-points): 28 s on 16 vCPUs (AMD EPYC).", "Together these used 45 vCPU-minutes."]}}